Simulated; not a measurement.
{"conductor": "TiSi2 (C54)", "space_group": "Fddd (70)", "shape": "a free-standing (001) film", "atoms_in_the_bare_cut's_repeat": "Ti8Si16", "nominal_thickness_nm_at_r²SCAN's_lattice": 1.7, "series": ["The (001) films of TiSi2 (C54)", "Conductors' bare films of about 1.8 nm in thickness"], "about": "The ballistic conductance counts the channels that are open along the current, with the atoms at rest. It's the most that this perfect periodic structure could pass, with ideal contacts, and isn't a resistivity: a real line conducts far less once it's longer than a mean free path, and roughness can scatter its surface's states most.", "method": "Plane-wave PAW DFT in VASP, in r²SCAN, PBEsol and RPBE, at 450 eV, with the datasets Si and Ti_pv, about 15 Å of vacuum and no dipole correction. The structure is r²SCAN's, and in PBEsol and RPBE it's scaled evenly to that method's own bulk volume, without being relaxed again. The self-consistent run, which gives the work function, has a Gaussian smearing of 0.06 eV, and k-points that span 60 Å or more. In its fixed potential we took the bands and their slopes at 240 k-points in r²SCAN. Our own script then continued each level linearly across its cell of that mesh, found the chemical potential at 300 K, and averaged the number of open channels over the electrons' energies. The bulk's values are calculated likewise, along the same direction. The nominal thickness is that of a layer that holds the conductor's atoms at the bulk's mean volume for an atom. The excess energy is at 0 K, over as much of the bulk crystal as its atoms make. 1 fΩ m² is 10⁻¹⁵ Ω m², and one quantum is 77.5 µS.", "structure_found_by": "It's a flat cut through the crystal. It keeps r²SCAN's bulk lattice along its plane, in the shortest repeat. PBEsol relaxed all its atoms, both as cut and from a shaken start with no symmetry. The shaken one ended no lower, to within 8 meV, so r²SCAN then relaxed the other. Longer repeats and other packings weren't searched, so it needn't be the lowest form, and a real film might reconstruct or break up. r²SCAN's relaxation has 0.1 eV of smearing, and k-points that span 40 Å or more. With those it also tried a start with parallel moments and one with mixed signs. No moment of 0.1 μB stayed that lowers the cell by 3 meV, so the final runs start with no spin.", "tests": "Our sums gave free electrons' exact conductance within 1% in one, two and three dimensions, but they can miscount at a node or a small gap, usually upwards, unless the mesh there is very fine. Several metals' bulk conductances are within about 1% of those that a second code, our DFT code, gave by another method, and CoSi's and CuAl2's within 3%. A finer mesh moved most tested bulks' by at most about 1%. In seven films, of Cu, Ru, Mo, NiAl, MoP, CoSi and NbAs, a cutoff of 600 eV, 5 Å more vacuum, denser k-points or a finer mesh for the bands moved r²SCAN's conductance by at most 1.1%, its excess energy by 0.4% and its work function by 0.03 eV (0.7%). ", "lab_check": "The conductance hasn't been checked against measurements. The work functions missed our check, on 24 clean faces of ten elements, in films of 1.5 nm or more, against Derry, Kern and Worth's recommended values (as arXiv:1902.07811 quotes them). On average r²SCAN's were 0.28 eV (5.9%) off, PBEsol's 0.20 eV (4.2%) and RPBE's 0.41 eV (8.7%), mostly too low, where our mark was 5%. Their changes between faces were 38 to 43% off, against a mark of 35%, though about 89% had the right sign.", "results": {"r²SCAN": {"ballistic_conductance_along": {"[1-10]": {"in_quanta_of_2e2_over_h_per_nm_of_width": 10.2, "per_area_of_the_cross_section_per_fOhm_m2": 0.466, "the_bulk's_per_fOhm_m2": 0.622, "over_the_bulk's": 0.748, "quanta_with_the_chemical_potential_shifted_by_eV": {"-0.2": 10.0, "-0.1": 10.0, "+0.1": 11.8, "+0.2": 12.9}, "conductivity_over_the_bulk's_if_all_states_had_one_lifetime": 0.49}, "[100]": {"in_quanta_of_2e2_over_h_per_nm_of_width": 11.5, "per_area_of_the_cross_section_per_fOhm_m2": 0.521, "the_bulk's_per_fOhm_m2": 0.669, "over_the_bulk's": 0.778, "quanta_with_the_chemical_potential_shifted_by_eV": {"-0.2": 11.3, "-0.1": 11.5, "+0.1": 12.5, "+0.2": 14.1}, "conductivity_over_the_bulk's_if_all_states_had_one_lifetime": 0.55}}, "density_of_states_at_the_chemical_potential_per_eV_and_atom_of_the_conductor": 0.435, "the_bulk's_density_of_states": 0.356, "work_function_eV": 3.55, "excess_energy_eV_per_atom": 0.205, "excess_energy_per_nominal_surface_J_m2": 2.01}, "PBEsol": {"lengths_scaled_by": 0.9958, "ballistic_conductance_along": {"[1-10]": {"in_quanta_of_2e2_over_h_per_nm_of_width": 10.2, "per_area_of_the_cross_section_per_fOhm_m2": 0.467, "the_bulk's_per_fOhm_m2": 0.624, "over_the_bulk's": 0.748, "quanta_with_the_chemical_potential_shifted_by_eV": {"-0.2": 10.1, "-0.1": 10.1, "+0.1": 11.8, "+0.2": 13.0}, "conductivity_over_the_bulk's_if_all_states_had_one_lifetime": 0.492}, "[100]": {"in_quanta_of_2e2_over_h_per_nm_of_width": 11.3, "per_area_of_the_cross_section_per_fOhm_m2": 0.516, "the_bulk's_per_fOhm_m2": 0.672, "over_the_bulk's": 0.768, "quanta_with_the_chemical_potential_shifted_by_eV": {"-0.2": 11.5, "-0.1": 11.5, "+0.1": 12.3, "+0.2": 13.9}, "conductivity_over_the_bulk's_if_all_states_had_one_lifetime": 0.542}}, "density_of_states_at_the_chemical_potential_per_eV_and_atom_of_the_conductor": 0.459, "the_bulk's_density_of_states": 0.38, "work_function_eV": 3.65, "excess_energy_eV_per_atom": 0.217, "excess_energy_per_nominal_surface_J_m2": 2.14}, "RPBE": {"lengths_scaled_by": 1.0101, "ballistic_conductance_along": {"[1-10]": {"in_quanta_of_2e2_over_h_per_nm_of_width": 10.5, "per_area_of_the_cross_section_per_fOhm_m2": 0.473, "the_bulk's_per_fOhm_m2": 0.613, "over_the_bulk's": 0.771, "quanta_with_the_chemical_potential_shifted_by_eV": {"-0.2": 10.1, "-0.1": 10.1, "+0.1": 12.0, "+0.2": 13.2}, "conductivity_over_the_bulk's_if_all_states_had_one_lifetime": 0.503}, "[100]": {"in_quanta_of_2e2_over_h_per_nm_of_width": 11.8, "per_area_of_the_cross_section_per_fOhm_m2": 0.532, "the_bulk's_per_fOhm_m2": 0.661, "over_the_bulk's": 0.805, "quanta_with_the_chemical_potential_shifted_by_eV": {"-0.2": 11.5, "-0.1": 11.4, "+0.1": 12.9, "+0.2": 14.3}, "conductivity_over_the_bulk's_if_all_states_had_one_lifetime": 0.56}}, "density_of_states_at_the_chemical_potential_per_eV_and_atom_of_the_conductor": 0.514, "the_bulk's_density_of_states": 0.397, "work_function_eV": 3.5, "excess_energy_eV_per_atom": 0.182, "excess_energy_per_nominal_surface_J_m2": 1.74}}, "agreement_on_the_conductance_per_area": {"[1-10]": {"range_across_methods_as_percent_of_their_mean": 1, "it_is": "below the bulk's in every method"}, "[100]": {"range_across_methods_as_percent_of_their_mean": 3, "it_is": "below the bulk's in every method"}}, "inside_the_film": {"about": "In r²SCAN. The shares of the conductance along [1-10] weigh each state by its projections on the atoms' spheres, which favour d orbitals.", "layers": 8, "spacings_of_the_top_layers_in_the_bulk_and_here_A": [[2.131, 2.121], [2.131, 2.143], [2.131, 2.121]], "percent_of_the_conductance_by_layer_from_the_top": [["TiSi2", 19.2], ["TiSi2", 10.0], ["TiSi2", 10.7], ["TiSi2", 10.1], ["TiSi2", 10.1], ["TiSi2", 10.7], ["TiSi2", 10.0], ["TiSi2", 19.2]]}, "structure_in_r²SCAN": {"repeat_A": [[4.7607, 0.0, 0.0], [-2.3597, 4.1347, 0.0]], "currents'_directions": {"[1-10]": [1.0, 0.0, 0.0], "[100]": [0.502, 0.865, 0.0]}, "atoms_A": [["Si", 6.041, -3.413, 7.506], ["Si", 3.439, -4.856, 7.506], ["Ti", 5.92, -6.202, 7.49], ["Si", 2.339, -2.733, 9.637], ["Si", 7.141, -5.536, 9.637], ["Ti", 4.74, -4.135, 9.592], ["Si", 4.773, -5.517, 11.766], ["Si", 4.707, -2.752, 11.766], ["Ti", 2.36, -4.135, 11.763], ["Si", 5.898, -4.808, 13.887], ["Si", 3.582, -3.462, 13.887], ["Ti", 3.54, -6.202, 13.884], ["Si", 5.963, -3.462, 16.013], ["Si", 3.517, -4.808, 16.013], ["Ti", 5.92, -6.202, 16.016], ["Si", 2.327, -2.752, 18.134], ["Si", 7.153, -5.517, 18.134], ["Ti", 4.74, -4.135, 18.137], ["Si", 4.761, -5.536, 20.263], ["Si", 4.719, -2.733, 20.263], ["Ti", 2.36, -4.135, 20.308], ["Si", 5.819, -4.856, 22.394], ["Si", 3.661, -3.413, 22.394], ["Ti", 3.54, -6.202, 22.41]]}, "run_times": ["r²SCAN relaxation of a bulk crystal, in VASP, 2 runs (6 atoms): 101 to 345 s each on 16 vCPUs (AMD EPYC).", "r²SCAN bands of a bulk crystal, in VASP (6 atoms): 865 s on 32 vCPUs (AMD EPYC).", "PBEsol relaxation of a bulk crystal, in VASP, 2 runs (6 atoms): 52 to 232 s each on 16 vCPUs (AMD EPYC).", "PBEsol bands of a bulk crystal, in VASP (6 atoms): 338 s on 32 vCPUs (Intel Xeon).", "RPBE relaxation of a bulk crystal, in VASP, 2 runs (6 atoms): 48 to 154 s each on 16 vCPUs (AMD EPYC).", "RPBE bands of a bulk crystal, in VASP (6 atoms): 447 s on 32 vCPUs (AMD EPYC).", "PBEsol relaxation of a film, in VASP, 2 runs (24 atoms): 604 to 697 s each on 32 vCPUs (AMD EPYC).", "r²SCAN relaxation of a film, in VASP (24 atoms): 2,315 s on 32 vCPUs (AMD EPYC).", "r²SCAN single point of a film, in VASP, 2 runs (24 atoms): 1,674 to 3,753 s each on 32 vCPUs (AMD EPYC).", "r²SCAN bands of a film, in VASP (24 atoms): 4,171 s on 32 vCPUs (AMD EPYC).", "r²SCAN single point of a bulk crystal, in VASP (6 atoms): 268 s on 16 vCPUs (Intel Xeon).", "PBEsol bands of a film, in VASP (24 atoms): 1,705 s on 32 vCPUs (AMD EPYC).", "PBEsol single point of a bulk crystal, in VASP (6 atoms): 182 s on 16 vCPUs (AMD EPYC).", "RPBE bands of a film, in VASP (24 atoms): 2,421 s on 32 vCPUs (AMD EPYC).", "RPBE single point of a bulk crystal, in VASP (6 atoms): 209 s on 16 vCPUs (AMD EPYC)."]}